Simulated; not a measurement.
{"material": "amorphous Ta₀.₇Y₀.₃O₂.₂ on GaN", "family": "amorphous insulators on GaN and silicon carbide", "design": {"channel": "GaN", "host": "Ta", "guest": "Y", "share": 0.3, "nitrogen": 0}, "what": "one periodic stack of amorphous Ta₀.₇Y₀.₃O₂.₂ and GaN(0001), with two interfaces", "formula": "Ga120Ta21Y9H18N120O75", "method": "Quenched from the melt with the learned potential PET-MAD, and partly relaxed in r²SCAN with the channel's inner planes held. The barriers use this stack's line-up, HSE06 edges for the channel, and dielectric-dependent PBE0 edges for the vibrating glass. The channel is two mirrored halves, whose backs are capped with hydrogen and face each other across a gap.", "check_against_measurements": {"summary": "Barriers for holes were compared with 18 photoemission values from three groups, mostly of simple oxides on GaN. A change of insulator within one group's values was 0.63 eV off, against 1.03 eV for predicting no change, but among the metal oxides alone it was hardly better than predicting no change. Barriers for electrons failed the same check (1.6 eV off, no better than no change), and oxynitrides, the interface's own dipole and the other properties are unchecked.", "properties": {"barrier for holes": {"bar": "missed, with an error in a change of 0.63 eV, where 0.5 was allowed and predicting no change gives 1.03", "least_change_taken_as_resolved": "0.65 eV"}}, "failed": {"barrier for electrons": "an error in a change of 1.63 eV, against a bar of 0.50 and 1.60 for predicting no change"}}, "known_limit": "Against 12 measured cases on GaN and SiC, ten of this method's conduction edges were within about 0.8 eV, as often high as low. MgO's was about 3 eV too low, and that of an oxide of Al and Ti 1.5 eV too high. So a change in the barrier for electrons between insulators was no better than predicting none.", "caveats": ["By our own rule, a cell is partly crystallised if its cations' strongest Bragg peak is over half a perfect crystal's. Glassy ones have 0.15 to 0.4 of it, and some lie between.", "The hybrid's gaps of these glasses can miss those of real films by about 2 eV either way. Silica's is 9.9 eV against a measured 8.9 (Afanas'ev and Stesmans, 2000), and MgO's barriers on GaN are 2.3 eV for holes and 0.1 for electrons, against a measured 1.2 and 2.8 (Supardan and colleagues, 2019)."], "against_photoemission": "This very pair wasn't compared. In the check's Ta₂O₅ on GaN, the insulator's conduction edge over the channel's valence edge is 0.78 eV above one group's measured value, and the barrier for holes is 0.44 eV above one group's measured value. This design may miss by another amount.", "quench_ps": 13.8, "partly_crystallised": false, "strongest_bragg_peak_of_the_cations": 0.285, "barriers_ev": {"electrons": 1.51, "holes": 1.192}, "r2scan_gap_at_one_k_point_ev": 2.407, "largest_force_left_ev_angstrom": 0.077, "structure_from_learned_potential": {"lattice_angstrom": [[9.567, 5.524, 0.0], [-9.567, 5.524, 0.0], [0.0, 0.0, 44.644]], "sites_fractional": [["Ga", 0.0045, 0.5027, 0.631], ["Ga", 0.1741, 0.844, 0.6298], ["Ga", 0.0036, 0.0074, 0.6284], ["Ga", 0.1724, 0.3402, 0.6287], ["Ga", 0.3334, 0.6731, 0.6266], ["Ga", 0.3412, 0.1721, 0.6283], ["Ga", 0.5027, 0.5055, 0.627], ["Ga", 0.6648, 0.8325, 0.6254], ["Ga", 0.5029, 0.0006, 0.6272], ["Ga", 0.6705, 0.3422, 0.6297], ["Ga", 0.8377, 0.674, 0.6267], ["Ga", 0.8367, 0.1705, 0.6311], ["N", 0.164, 0.6724, 0.6148], ["N", 0.3383, 0.0048, 0.6138], ["N", 0.1736, 0.1733, 0.6151], ["N", 0.3368, 0.507, 0.6135], ["N", 0.4995, 0.8366, 0.6118], ["N", 0.5045, 0.3381, 0.6136], ["N", 0.67, 0.6682, 0.6126], ["N", 0.834, 0.0032, 0.6148], ["N", 0.6696, 0.1723, 0.616], ["N", 0.8397, 0.5054, 0.6153], ["N", 0.0074, 0.8419, 0.6139], ["N", 0.0024, 0.3359, 0.6149], ["Ga", 0.1653, 0.6672, 0.5707], ["Ga", 0.3334, 0.0001, 0.5703], ["Ga", 0.168, 0.1678, 0.5707], ["Ga", 0.3337, 0.5008, 0.57], ["Ga", 0.4993, 0.8336, 0.5691], ["Ga", 0.5009, 0.3336, 0.5702], ["Ga", 0.667, 0.6664, 0.5695], ["Ga", 0.8338, 0.0011, 0.5706], ["Ga", 0.6675, 0.1677, 0.5712], ["Ga", 0.8346, 0.5004, 0.5709], ["Ga", 0.0017, 0.8348, 0.5704], ["Ga", 0.0001, 0.3337, 0.5711], ["N", 0.0, 0.5, 0.556], ["N", 0.1667, 0.8333, 0.556], ["N", 0.0, 0.0, 0.556], ["N", 0.1667, 0.3333, 0.556], ["N", 0.3333, 0.6667, 0.556], ["N", 0.3333, 0.1667, 0.556], ["N", 0.5, 0.5, 0.556], ["N", 0.6667, 0.8333, 0.556], ["N", 0.5, 0.0, 0.556], ["N", 0.6667, 0.3333, 0.556], ["N", 0.8333, 0.6667, 0.556], ["N", 0.8333, 0.1667, 0.556], ["Ga", 0.0, 0.5, 0.5121], ["Ga", 0.1667, 0.8333, 0.5121], ["Ga", 0.0, 0.0, 0.5121], ["Ga", 0.1667, 0.3333, 0.5121], ["Ga", 0.3333, 0.6667, 0.5121], ["Ga", 0.3333, 0.1667, 0.5121], ["Ga", 0.5, 0.5, 0.5121], ["Ga", 0.6667, 0.8333, 0.5121], ["Ga", 0.5, 0.0, 0.5121], ["Ga", 0.6667, 0.3333, 0.5121], ["Ga", 0.8333, 0.6667, 0.5121], ["Ga", 0.8333, 0.1667, 0.5121], ["N", 0.1667, 0.6667, 0.4978], ["N", 0.3333, 1.0, 0.4978], ["N", 0.1667, 0.1667, 0.4978], ["N", 0.3333, 0.5, 0.4978], ["N", 0.5, 0.8333, 0.4978], ["N", 0.5, 0.3333, 0.4978], ["N", 0.6667, 0.6667, 0.4978], ["N", 0.8333, 1.0, 0.4978], ["N", 0.6667, 0.1667, 0.4978], ["N", 0.8333, 0.5, 0.4978], ["N", 0.0, 0.8333, 0.4978], ["N", 1.0, 0.3333, 0.4978], ["Ga", 0.1667, 0.6667, 0.4539], ["Ga", 0.3333, 1.0, 0.4539], ["Ga", 0.1667, 0.1667, 0.4539], ["Ga", 0.3333, 0.5, 0.4539], ["Ga", 0.5, 0.8333, 0.4539], ["Ga", 0.5, 0.3333, 0.4539], ["Ga", 0.6667, 0.6667, 0.4539], ["Ga", 0.8333, 1.0, 0.4539], ["Ga", 0.6667, 0.1667, 0.4539], ["Ga", 0.8333, 0.5, 0.4539], ["Ga", 0.0, 0.8333, 0.4539], ["Ga", 1.0, 0.3333, 0.4539], ["N", 0.0, 0.5, 0.4396], ["N", 0.1667, 0.8333, 0.4396], ["N", 0.0, 0.0, 0.4396], ["N", 0.1667, 0.3333, 0.4396], ["N", 0.3333, 0.6667, 0.4396], ["N", 0.3333, 0.1667, 0.4396], ["N", 0.5, 0.5, 0.4396], ["N", 0.6667, 0.8333, 0.4396], ["N", 0.5, 0.0, 0.4396], ["N", 0.6667, 0.3333, 0.4396], ["N", 0.8333, 0.6667, 0.4396], ["N", 0.8333, 0.1667, 0.4396], ["Ga", 0.0, 0.5, 0.3958], ["Ga", 0.1667, 0.8333, 0.3958], ["Ga", 0.0, 0.0, 0.3958], ["Ga", 0.1667, 0.3333, 0.3958], ["Ga", 0.3333, 0.6667, 0.3958], ["Ga", 0.3333, 0.1667, 0.3958], ["Ga", 0.5, 0.5, 0.3958], ["Ga", 0.6667, 0.8333, 0.3958], ["Ga", 0.5, 0.0, 0.3958], ["Ga", 0.6667, 0.3333, 0.3958], ["Ga", 0.8333, 0.6667, 0.3958], ["Ga", 0.8333, 0.1667, 0.3958], ["N", 0.1667, 0.6667, 0.3814], ["N", 0.3333, 1.0, 0.3814], ["N", 0.1667, 0.1667, 0.3814], ["N", 0.3333, 0.5, 0.3814], ["N", 0.5, 0.8333, 0.3814], ["N", 0.5, 0.3333, 0.3814], ["N", 0.6667, 0.6667, 0.3814], ["N", 0.8333, 1.0, 0.3814], ["N", 0.6667, 0.1667, 0.3814], ["N", 0.8333, 0.5, 0.3814], ["N", 0.0, 0.8333, 0.3814], ["N", 1.0, 0.3333, 0.3814], ["H", 0.3333, 1.0, 0.3586], ["H", 0.1667, 0.1667, 0.3586], ["H", 0.3333, 0.5, 0.3586], ["H", 0.5, 0.8333, 0.3586], ["H", 0.6667, 0.6667, 0.3586], ["H", 0.6667, 0.1667, 0.3586], ["H", 0.8333, 0.5, 0.3586], ["H", 0.0, 0.8333, 0.3586], ["H", 1.0, 0.3333, 0.3586], ["Ga", 0.9984, 0.5113, 0.9995], ["Ga", 0.1738, 0.8377, 0.9998], ["Ga", 0.0013, 0.9968, 0.9973], ["Ga", 0.1607, 0.3347, 0.9982], ["Ga", 0.333, 0.6674, 0.0009], ["Ga", 0.3327, 0.1694, 0.9996], ["Ga", 0.4976, 0.4974, 0.0028], ["Ga", 0.6638, 0.8337, 0.0023], ["Ga", 0.5011, 0.0027, 0.998], ["Ga", 0.6661, 0.3322, 0.0019], ["Ga", 0.8333, 0.667, 0.0005], ["Ga", 0.8326, 0.1684, 0.0012], ["N", 0.1701, 0.6712, 0.0152], ["N", 0.337, 0.0061, 0.014], ["N", 0.164, 0.1682, 0.0131], ["N", 0.3305, 0.4993, 0.0138], ["N", 0.4977, 0.8357, 0.0146], ["N", 0.4987, 0.3321, 0.0154], ["N", 0.6667, 0.6662, 0.0153], ["N", 0.8358, 0.9997, 0.0135], ["N", 0.664, 0.1649, 0.0151], ["N", 0.8288, 0.5009, 0.015], ["N", 0.0023, 0.8319, 0.0135], ["N", 0.9978, 0.3398, 0.0138], ["Ga", 0.1669, 0.6674, 0.0583], ["Ga", 0.3344, 0.0011, 0.0577], ["Ga", 0.1664, 0.167, 0.0572], ["Ga", 0.3322, 0.4997, 0.058], ["Ga", 0.4993, 0.8342, 0.0582], ["Ga", 0.4995, 0.3324, 0.0587], ["Ga", 0.6672, 0.6665, 0.0587], ["Ga", 0.8346, 0.0002, 0.0577], ["Ga", 0.6656, 0.1656, 0.0583], ["Ga", 0.8331, 0.5003, 0.0584], ["Ga", 0.0008, 0.8335, 0.0576], ["Ga", 0.0002, 0.3348, 0.0576], ["N", 0.0, 0.5, 0.0725], ["N", 0.1667, 0.8333, 0.0725], ["N", 0.0, 0.0, 0.0725], ["N", 0.1667, 0.3333, 0.0725], ["N", 0.3333, 0.6667, 0.0725], ["N", 0.3333, 0.1667, 0.0725], ["N", 0.5, 0.5, 0.0725], ["N", 0.6667, 0.8333, 0.0725], ["N", 0.5, 0.0, 0.0725], ["N", 0.6667, 0.3333, 0.0725], ["N", 0.8333, 0.6667, 0.0725], ["N", 0.8333, 0.1667, 0.0725], ["Ga", 0.0, 0.5, 0.1163], ["Ga", 0.1667, 0.8333, 0.1163], ["Ga", 0.0, 0.0, 0.1163], ["Ga", 0.1667, 0.3333, 0.1163], ["Ga", 0.3333, 0.6667, 0.1163], ["Ga", 0.3333, 0.1667, 0.1163], ["Ga", 0.5, 0.5, 0.1163], ["Ga", 0.6667, 0.8333, 0.1163], ["Ga", 0.5, 0.0, 0.1163], ["Ga", 0.6667, 0.3333, 0.1163], ["Ga", 0.8333, 0.6667, 0.1163], ["Ga", 0.8333, 0.1667, 0.1163], ["N", 0.1667, 0.6667, 0.1307], ["N", 0.3333, 1.0, 0.1307], ["N", 0.1667, 0.1667, 0.1307], ["N", 0.3333, 0.5, 0.1307], ["N", 0.5, 0.8333, 0.1307], ["N", 0.5, 0.3333, 0.1307], ["N", 0.6667, 0.6667, 0.1307], ["N", 0.8333, 1.0, 0.1307], ["N", 0.6667, 0.1667, 0.1307], ["N", 0.8333, 0.5, 0.1307], ["N", 0.0, 0.8333, 0.1307], ["N", 1.0, 0.3333, 0.1307], ["Ga", 0.1667, 0.6667, 0.1745], ["Ga", 0.3333, 1.0, 0.1745], ["Ga", 0.1667, 0.1667, 0.1745], ["Ga", 0.3333, 0.5, 0.1745], ["Ga", 0.5, 0.8333, 0.1745], ["Ga", 0.5, 0.3333, 0.1745], ["Ga", 0.6667, 0.6667, 0.1745], ["Ga", 0.8333, 1.0, 0.1745], ["Ga", 0.6667, 0.1667, 0.1745], ["Ga", 0.8333, 0.5, 0.1745], ["Ga", 0.0, 0.8333, 0.1745], ["Ga", 1.0, 0.3333, 0.1745], ["N", 0.0, 0.5, 0.1889], ["N", 0.1667, 0.8333, 0.1889], ["N", 0.0, 0.0, 0.1889], ["N", 0.1667, 0.3333, 0.1889], ["N", 0.3333, 0.6667, 0.1889], ["N", 0.3333, 0.1667, 0.1889], ["N", 0.5, 0.5, 0.1889], ["N", 0.6667, 0.8333, 0.1889], ["N", 0.5, 0.0, 0.1889], ["N", 0.6667, 0.3333, 0.1889], ["N", 0.8333, 0.6667, 0.1889], ["N", 0.8333, 0.1667, 0.1889], ["Ga", 0.0, 0.5, 0.2327], ["Ga", 0.1667, 0.8333, 0.2327], ["Ga", 0.0, 0.0, 0.2327], ["Ga", 0.1667, 0.3333, 0.2327], ["Ga", 0.3333, 0.6667, 0.2327], ["Ga", 0.3333, 0.1667, 0.2327], ["Ga", 0.5, 0.5, 0.2327], ["Ga", 0.6667, 0.8333, 0.2327], ["Ga", 0.5, 0.0, 0.2327], ["Ga", 0.6667, 0.3333, 0.2327], ["Ga", 0.8333, 0.6667, 0.2327], ["Ga", 0.8333, 0.1667, 0.2327], ["N", 0.1667, 0.6667, 0.247], ["N", 0.3333, 1.0, 0.247], ["N", 0.1667, 0.1667, 0.247], ["N", 0.3333, 0.5, 0.247], ["N", 0.5, 0.8333, 0.247], ["N", 0.5, 0.3333, 0.247], ["N", 0.6667, 0.6667, 0.247], ["N", 0.8333, 1.0, 0.247], ["N", 0.6667, 0.1667, 0.247], ["N", 0.8333, 0.5, 0.247], ["N", 0.0, 0.8333, 0.247], ["N", 1.0, 0.3333, 0.247], ["H", 0.3333, 1.0, 0.2699], ["H", 0.1667, 0.1667, 0.2699], ["H", 0.3333, 0.5, 0.2699], ["H", 0.5, 0.8333, 0.2699], ["H", 0.6667, 0.6667, 0.2699], ["H", 0.6667, 0.1667, 0.2699], ["H", 0.8333, 0.5, 0.2699], ["H", 0.0, 0.8333, 0.2699], ["H", 1.0, 0.3333, 0.2699], ["O", 1.0, 0.9667, 0.8221], ["Y", 0.4353, 0.6042, 0.8066], ["Y", 0.0905, 0.4827, 0.9312], ["O", 0.5611, 0.2081, 0.9109], ["Ta", 0.0011, 0.8456, 0.6899], ["Ta", 0.5373, 0.0997, 0.822], ["O", 0.0247, 0.9833, 0.9569], ["Ta", 0.9988, 0.029, 0.8635], ["O", 0.6222, 0.7845, 0.9626], ["O", 0.807, 0.9052, 0.867], ["O", 0.3648, 0.3129, 0.7208], ["Ta", 0.4901, 0.7895, 0.6939], ["O", 0.4958, 0.4418, 0.8465], ["O", 0.9609, 0.1672, 0.835], ["O", 0.5959, 0.9989, 0.8462], ["O", 0.7653, 0.129, 0.7315], ["O", 0.5805, 0.0546, 0.7828], ["O", 0.6152, 0.4949, 0.9108], ["O", 0.5527, 0.2069, 0.713], ["O", 0.4794, 0.9612, 0.6692], ["Y", 0.7161, 0.7307, 0.7519], ["O", 0.6526, 0.3171, 0.9603], ["O", 0.6641, 0.8623, 0.7174], ["O", 0.1405, 0.5796, 0.7305], ["O", 0.9329, 0.8998, 0.7226], ["O", 0.3865, 0.6128, 0.7112], ["O", 0.8382, 0.1726, 0.6722], ["O", 0.0031, 0.5713, 0.9614], ["O", 0.1936, 0.4522, 0.892], ["Ta", 0.3794, 0.2672, 0.8624], ["O", 0.1591, 0.8114, 0.7646], ["O", 0.6875, 0.3782, 0.6713], ["Ta", 0.7202, 0.1883, 0.9279], ["O", 0.9994, 0.6961, 0.7118], ["O", 0.5538, 0.7259, 0.8496], ["O", 0.8546, 0.7206, 0.6668], ["O", 0.6689, 0.2815, 0.8178], ["O", 0.0749, 0.5676, 0.7864], ["Ta", 0.5146, 0.3202, 0.9339], ["O", 0.0207, 0.4878, 0.673], ["Y", 0.1433, 0.1688, 0.9301], ["O", 0.8009, 0.5639, 0.8323], ["O", 0.2022, 0.1956, 0.8481], ["O", 0.4653, 0.9221, 0.7238], ["O", 0.8194, 0.6887, 0.957], ["O", 0.6014, 0.577, 0.7873], ["O", 0.5111, 0.4876, 0.9608], ["O", 0.1755, 0.722, 0.9121], ["O", 0.4955, 0.9861, 0.9559], ["O", 0.1052, 0.7525, 0.8376], ["Ta", 0.9984, 0.6352, 0.7508], ["O", 0.441, 0.1448, 0.8539], ["O", 0.03, 0.1849, 0.8888], ["Y", 0.0273, 0.7924, 0.9301], ["O", 0.9855, 0.2642, 0.7818], ["O", 0.3933, 0.175, 0.6689], ["Ta", 0.6143, 0.8831, 0.8762], ["O", 0.6494, 0.5223, 0.724], ["Y", 0.6762, 0.6262, 0.8662], ["Ta", 0.4015, 0.0455, 0.6963], ["O", 0.3478, 0.203, 0.958], ["Ta", 0.6221, 0.9658, 0.7526], ["O", 0.6474, 0.7432, 0.9047], ["Ta", 0.3126, 0.1882, 0.7521], ["Ta", 0.6485, 0.6581, 0.9408], ["O", 0.4548, 0.8335, 0.9011], ["O", 0.5621, 0.7909, 0.7706], ["Ta", 0.9779, 0.0945, 0.7959], ["O", 0.2305, 0.4494, 0.8309], ["O", 0.4646, 0.2612, 0.776], ["Ta", 0.5424, 0.3906, 0.6964], ["O", 0.1436, 0.1439, 0.7716], ["O", 0.1391, 0.3346, 0.9572], ["O", 0.3165, 0.6671, 0.9581], ["O", 0.3498, 0.7478, 0.8068], ["O", 0.503, 0.4834, 0.6677], ["O", 0.8724, 0.3437, 0.9141], ["O", 0.2787, 0.47, 0.7703], ["Y", 0.9168, 0.0889, 0.7072], ["O", 0.2158, 0.8689, 0.9588], ["Y", 0.6895, 0.445, 0.7855], ["Ta", 0.097, 0.3569, 0.8584], ["O", 0.7128, 0.0505, 0.9025], ["Ta", 0.9533, 0.5987, 0.8546], ["Y", 0.8101, 0.3177, 0.7043], ["O", 0.804, 0.1593, 0.9611], ["Ta", 0.2244, 0.8027, 0.8027], ["O", 0.0088, 0.0145, 0.6699], ["O", 0.8975, 0.6575, 0.888], ["O", 0.0604, 0.3317, 0.7215], ["O", 0.1893, 0.8968, 0.672], ["O", 0.1949, 0.3726, 0.6694], ["O", 0.0733, 0.9687, 0.8946], ["Ta", 0.1856, 0.5054, 0.6938], ["O", 0.3046, 0.6788, 0.6677], ["O", 0.8221, 0.9792, 0.7729], ["O", 0.8657, 0.6654, 0.7698], ["O", 0.9842, 0.4466, 0.8557], ["Ta", 0.3433, 0.8204, 0.9356], ["O", 0.5959, 0.7811, 0.6632], ["O", 0.859, 0.4359, 0.7473], ["Ta", 0.1057, 0.4349, 0.7628], ["O", 0.2758, 0.0301, 0.7282], ["O", 0.3527, 0.2734, 0.9039], ["O", 0.3404, 0.9943, 0.8075]]}, "structure_after_r2scan": {"lattice_angstrom": [[9.567, 5.524, 0.0], [-9.567, 5.524, 0.0], [0.0, 0.0, 44.644]], "sites_fractional": [["Ga", 0.0029, 0.4993, 0.6307], ["Ga", 0.1721, 0.8401, 0.6296], ["Ga", 0.0022, 0.0038, 0.6287], ["Ga", 0.1707, 0.3366, 0.629], ["Ga", 0.3318, 0.6696, 0.6268], ["Ga", 0.3401, 0.1684, 0.6287], ["Ga", 0.5017, 0.5022, 0.6276], ["Ga", 0.6626, 0.8286, 0.6256], ["Ga", 0.5011, 0.9969, 0.6271], ["Ga", 0.6688, 0.3378, 0.6299], ["Ga", 0.8361, 0.6703, 0.6268], ["Ga", 0.835, 0.1667, 0.6311], ["N", 0.163, 0.6694, 0.6146], ["N", 0.3366, 0.0017, 0.6138], ["N", 0.1722, 0.1698, 0.6154], ["N", 0.3358, 0.5038, 0.6139], ["N", 0.4978, 0.8332, 0.6118], ["N", 0.5031, 0.3348, 0.6137], ["N", 0.6686, 0.6648, 0.6127], ["N", 0.8324, 0.9994, 0.6149], ["N", 0.6683, 0.1687, 0.6159], ["N", 0.8377, 0.5017, 0.6153], ["N", 0.0057, 0.8387, 0.614], ["N", 0.0011, 0.3325, 0.6148], ["Ga", 0.1652, 0.667, 0.5707], ["Ga", 0.3334, 0.9999, 0.5703], ["Ga", 0.1678, 0.1674, 0.5709], ["Ga", 0.3337, 0.5004, 0.5703], ["Ga", 0.4992, 0.8333, 0.5691], ["Ga", 0.5007, 0.3333, 0.5704], ["Ga", 0.6667, 0.6659, 0.5696], ["Ga", 0.8336, 0.0007, 0.5708], ["Ga", 0.6673, 0.1673, 0.5713], ["Ga", 0.8343, 0.4999, 0.571], ["Ga", 0.0014, 0.8344, 0.5704], ["Ga", 1.0, 0.3333, 0.5711], ["N", 0.0, 0.5, 0.556], ["N", 0.1667, 0.8333, 0.556], ["N", 0.0, 0.0, 0.556], ["N", 0.1667, 0.3333, 0.556], ["N", 0.3333, 0.6667, 0.556], ["N", 0.3333, 0.1667, 0.556], ["N", 0.5, 0.5, 0.556], ["N", 0.6667, 0.8333, 0.556], ["N", 0.5, 0.0, 0.556], ["N", 0.6667, 0.3333, 0.556], ["N", 0.8333, 0.6667, 0.556], ["N", 0.8333, 0.1667, 0.556], ["Ga", 0.0, 0.5, 0.5121], ["Ga", 0.1667, 0.8333, 0.5121], ["Ga", 0.0, 0.0, 0.5121], ["Ga", 0.1667, 0.3333, 0.5121], ["Ga", 0.3333, 0.6667, 0.5121], ["Ga", 0.3333, 0.1667, 0.5121], ["Ga", 0.5, 0.5, 0.5121], ["Ga", 0.6667, 0.8333, 0.5121], ["Ga", 0.5, 0.0, 0.5121], ["Ga", 0.6667, 0.3333, 0.5121], ["Ga", 0.8333, 0.6667, 0.5121], ["Ga", 0.8333, 0.1667, 0.5121], ["N", 0.1667, 0.6667, 0.4978], ["N", 0.3333, 1.0, 0.4978], ["N", 0.1667, 0.1667, 0.4978], ["N", 0.3333, 0.5, 0.4978], ["N", 0.5, 0.8333, 0.4978], ["N", 0.5, 0.3333, 0.4978], ["N", 0.6667, 0.6667, 0.4978], ["N", 0.8333, 1.0, 0.4978], ["N", 0.6667, 0.1667, 0.4978], ["N", 0.8333, 0.5, 0.4978], ["N", 0.0, 0.8333, 0.4978], ["N", 1.0, 0.3333, 0.4978], ["Ga", 0.1667, 0.6667, 0.4539], ["Ga", 0.3333, 1.0, 0.4539], ["Ga", 0.1667, 0.1667, 0.4539], ["Ga", 0.3333, 0.5, 0.4539], ["Ga", 0.5, 0.8333, 0.4539], ["Ga", 0.5, 0.3333, 0.4539], ["Ga", 0.6667, 0.6667, 0.4539], ["Ga", 0.8333, 1.0, 0.4539], ["Ga", 0.6667, 0.1667, 0.4539], ["Ga", 0.8333, 0.5, 0.4539], ["Ga", 0.0, 0.8333, 0.4539], ["Ga", 1.0, 0.3333, 0.4539], ["N", 0.0, 0.5, 0.4396], ["N", 0.1667, 0.8333, 0.4396], ["N", 0.0, 0.0, 0.4396], ["N", 0.1667, 0.3333, 0.4396], ["N", 0.3333, 0.6667, 0.4396], ["N", 0.3333, 0.1667, 0.4396], ["N", 0.5, 0.5, 0.4396], ["N", 0.6667, 0.8333, 0.4396], ["N", 0.5, 0.0, 0.4396], ["N", 0.6667, 0.3333, 0.4396], ["N", 0.8333, 0.6667, 0.4396], ["N", 0.8333, 0.1667, 0.4396], ["Ga", 0.0, 0.5, 0.3958], ["Ga", 0.1667, 0.8333, 0.3958], ["Ga", 0.0, 0.0, 0.3958], ["Ga", 0.1667, 0.3333, 0.3958], ["Ga", 0.3333, 0.6667, 0.3958], ["Ga", 0.3333, 0.1667, 0.3958], ["Ga", 0.5, 0.5, 0.3958], ["Ga", 0.6667, 0.8333, 0.3958], ["Ga", 0.5, 0.0, 0.3958], ["Ga", 0.6667, 0.3333, 0.3958], ["Ga", 0.8333, 0.6667, 0.3958], ["Ga", 0.8333, 0.1667, 0.3958], ["N", 0.1667, 0.6667, 0.3814], ["N", 0.3333, 1.0, 0.3814], ["N", 0.1667, 0.1667, 0.3814], ["N", 0.3333, 0.5, 0.3814], ["N", 0.5, 0.8333, 0.3814], ["N", 0.5, 0.3333, 0.3814], ["N", 0.6667, 0.6667, 0.3814], ["N", 0.8333, 1.0, 0.3814], ["N", 0.6667, 0.1667, 0.3814], ["N", 0.8333, 0.5, 0.3814], ["N", 0.0, 0.8333, 0.3814], ["N", 1.0, 0.3333, 0.3814], ["H", 0.3333, 1.0, 0.3586], ["H", 0.1667, 0.1667, 0.3586], ["H", 0.3333, 0.5, 0.3586], ["H", 0.5, 0.8333, 0.3586], ["H", 0.6667, 0.6667, 0.3586], ["H", 0.6667, 0.1667, 0.3586], ["H", 0.8333, 0.5, 0.3586], ["H", 0.0, 0.8333, 0.3586], ["H", 1.0, 0.3333, 0.3586], ["Ga", 0.9968, 0.5075, 0.9993], ["Ga", 0.1724, 0.8351, 0.9997], ["Ga", 0.0006, 0.9943, 0.9968], ["Ga", 0.1589, 0.3309, 0.9981], ["Ga", 0.3316, 0.6642, 0.0009], ["Ga", 0.3317, 0.1673, 0.9996], ["Ga", 0.4966, 0.4947, 0.0028], ["Ga", 0.6629, 0.8309, 0.0018], ["Ga", 0.4998, 0.999, 0.998], ["Ga", 0.6646, 0.3294, 0.0017], ["Ga", 0.8316, 0.6647, 0.0003], ["Ga", 0.8305, 0.1646, 0.001], ["N", 0.1686, 0.6684, 0.015], ["N", 0.3359, 0.0033, 0.0138], ["N", 0.163, 0.1655, 0.0131], ["N", 0.3291, 0.4963, 0.0137], ["N", 0.4968, 0.8327, 0.0145], ["N", 0.4978, 0.3298, 0.0155], ["N", 0.6655, 0.6636, 0.0153], ["N", 0.8348, 0.9966, 0.0134], ["N", 0.6625, 0.1621, 0.015], ["N", 0.8278, 0.4988, 0.0148], ["N", 0.0012, 0.8294, 0.0133], ["N", 0.996, 0.3365, 0.0137], ["Ga", 0.1668, 0.6671, 0.0582], ["Ga", 0.3343, 0.0008, 0.0576], ["Ga", 0.166, 0.1665, 0.0572], ["Ga", 0.3319, 0.4992, 0.058], ["Ga", 0.4993, 0.8339, 0.0581], ["Ga", 0.4995, 0.3322, 0.0587], ["Ga", 0.6671, 0.6663, 0.0587], ["Ga", 0.8345, 0.9997, 0.0576], ["Ga", 0.6655, 0.1653, 0.0583], ["Ga", 0.8329, 0.5001, 0.0583], ["Ga", 0.0005, 0.8332, 0.0575], ["Ga", 0.9998, 0.3343, 0.0575], ["N", 0.0, 0.5, 0.0725], ["N", 0.1667, 0.8333, 0.0725], ["N", 0.0, 0.0, 0.0725], ["N", 0.1667, 0.3333, 0.0725], ["N", 0.3333, 0.6667, 0.0725], ["N", 0.3333, 0.1667, 0.0725], ["N", 0.5, 0.5, 0.0725], ["N", 0.6667, 0.8333, 0.0725], ["N", 0.5, 0.0, 0.0725], ["N", 0.6667, 0.3333, 0.0725], ["N", 0.8333, 0.6667, 0.0725], ["N", 0.8333, 0.1667, 0.0725], ["Ga", 0.0, 0.5, 0.1163], ["Ga", 0.1667, 0.8333, 0.1163], ["Ga", 0.0, 0.0, 0.1163], ["Ga", 0.1667, 0.3333, 0.1163], ["Ga", 0.3333, 0.6667, 0.1163], ["Ga", 0.3333, 0.1667, 0.1163], ["Ga", 0.5, 0.5, 0.1163], ["Ga", 0.6667, 0.8333, 0.1163], ["Ga", 0.5, 0.0, 0.1163], ["Ga", 0.6667, 0.3333, 0.1163], ["Ga", 0.8333, 0.6667, 0.1163], ["Ga", 0.8333, 0.1667, 0.1163], ["N", 0.1667, 0.6667, 0.1307], ["N", 0.3333, 1.0, 0.1307], ["N", 0.1667, 0.1667, 0.1307], ["N", 0.3333, 0.5, 0.1307], ["N", 0.5, 0.8333, 0.1307], ["N", 0.5, 0.3333, 0.1307], ["N", 0.6667, 0.6667, 0.1307], ["N", 0.8333, 1.0, 0.1307], ["N", 0.6667, 0.1667, 0.1307], ["N", 0.8333, 0.5, 0.1307], ["N", 0.0, 0.8333, 0.1307], ["N", 1.0, 0.3333, 0.1307], ["Ga", 0.1667, 0.6667, 0.1745], ["Ga", 0.3333, 1.0, 0.1745], ["Ga", 0.1667, 0.1667, 0.1745], ["Ga", 0.3333, 0.5, 0.1745], ["Ga", 0.5, 0.8333, 0.1745], ["Ga", 0.5, 0.3333, 0.1745], ["Ga", 0.6667, 0.6667, 0.1745], ["Ga", 0.8333, 1.0, 0.1745], ["Ga", 0.6667, 0.1667, 0.1745], ["Ga", 0.8333, 0.5, 0.1745], ["Ga", 0.0, 0.8333, 0.1745], ["Ga", 1.0, 0.3333, 0.1745], ["N", 0.0, 0.5, 0.1889], ["N", 0.1667, 0.8333, 0.1889], ["N", 0.0, 0.0, 0.1889], ["N", 0.1667, 0.3333, 0.1889], ["N", 0.3333, 0.6667, 0.1889], ["N", 0.3333, 0.1667, 0.1889], ["N", 0.5, 0.5, 0.1889], ["N", 0.6667, 0.8333, 0.1889], ["N", 0.5, 0.0, 0.1889], ["N", 0.6667, 0.3333, 0.1889], ["N", 0.8333, 0.6667, 0.1889], ["N", 0.8333, 0.1667, 0.1889], ["Ga", 0.0, 0.5, 0.2327], ["Ga", 0.1667, 0.8333, 0.2327], ["Ga", 0.0, 0.0, 0.2327], ["Ga", 0.1667, 0.3333, 0.2327], ["Ga", 0.3333, 0.6667, 0.2327], ["Ga", 0.3333, 0.1667, 0.2327], ["Ga", 0.5, 0.5, 0.2327], ["Ga", 0.6667, 0.8333, 0.2327], ["Ga", 0.5, 0.0, 0.2327], ["Ga", 0.6667, 0.3333, 0.2327], ["Ga", 0.8333, 0.6667, 0.2327], ["Ga", 0.8333, 0.1667, 0.2327], ["N", 0.1667, 0.6667, 0.247], ["N", 0.3333, 1.0, 0.247], ["N", 0.1667, 0.1667, 0.247], ["N", 0.3333, 0.5, 0.247], ["N", 0.5, 0.8333, 0.247], ["N", 0.5, 0.3333, 0.247], ["N", 0.6667, 0.6667, 0.247], ["N", 0.8333, 1.0, 0.247], ["N", 0.6667, 0.1667, 0.247], ["N", 0.8333, 0.5, 0.247], ["N", 0.0, 0.8333, 0.247], ["N", 1.0, 0.3333, 0.247], ["H", 0.3333, 1.0, 0.2699], ["H", 0.1667, 0.1667, 0.2699], ["H", 0.3333, 0.5, 0.2699], ["H", 0.5, 0.8333, 0.2699], ["H", 0.6667, 0.6667, 0.2699], ["H", 0.6667, 0.1667, 0.2699], ["H", 0.8333, 0.5, 0.2699], ["H", 0.0, 0.8333, 0.2699], ["H", 1.0, 0.3333, 0.2699], ["O", 0.993, 0.9505, 0.8208], ["Y", 0.4225, 0.5829, 0.8065], ["Y", 0.0861, 0.4721, 0.9301], ["O", 0.5543, 0.1918, 0.9114], ["Ta", 0.9963, 0.8353, 0.6902], ["Ta", 0.5267, 0.0834, 0.8219], ["O", 0.0233, 0.9787, 0.9565], ["Ta", 0.9883, 0.0055, 0.8628], ["O", 0.6212, 0.7758, 0.9624], ["O", 0.7958, 0.8809, 0.866], ["O", 0.3556, 0.2962, 0.7209], ["Ta", 0.4813, 0.776, 0.6936], ["O", 0.4821, 0.4328, 0.8461], ["O", 0.9477, 0.1458, 0.8342], ["O", 0.588, 0.986, 0.8464], ["O", 0.7509, 0.1118, 0.7314], ["O", 0.5587, 0.0272, 0.7827], ["O", 0.6082, 0.482, 0.9107], ["O", 0.5414, 0.1902, 0.7134], ["O", 0.4744, 0.9512, 0.6686], ["Y", 0.7, 0.707, 0.7508], ["O", 0.6486, 0.3103, 0.9604], ["O", 0.6552, 0.8481, 0.7169], ["O", 0.1333, 0.5672, 0.7308], ["O", 0.9233, 0.8858, 0.7225], ["O", 0.3778, 0.5987, 0.7107], ["O", 0.8327, 0.1623, 0.6721], ["O", 0.9985, 0.5591, 0.9607], ["O", 0.1806, 0.4136, 0.8928], ["Ta", 0.3695, 0.2577, 0.8619], ["O", 0.1498, 0.7976, 0.7663], ["O", 0.6803, 0.3615, 0.6716], ["Ta", 0.7133, 0.1716, 0.9276], ["O", 0.9956, 0.6868, 0.712], ["O", 0.5431, 0.7116, 0.849], ["O", 0.8501, 0.7095, 0.6671], ["O", 0.6629, 0.2621, 0.8158], ["O", 0.0651, 0.5529, 0.7869], ["Ta", 0.5098, 0.3079, 0.9337], ["O", 0.0168, 0.4815, 0.6724], ["Y", 0.1357, 0.1627, 0.929], ["O", 0.7866, 0.5411, 0.8327], ["O", 0.1892, 0.1825, 0.8489], ["O", 0.4536, 0.9049, 0.7231], ["O", 0.8152, 0.6798, 0.9568], ["O", 0.5873, 0.5548, 0.7863], ["O", 0.5068, 0.4795, 0.9609], ["O", 0.1695, 0.705, 0.9121], ["O", 0.4909, 0.9746, 0.956], ["O", 0.091, 0.7269, 0.839], ["Ta", 0.9922, 0.6253, 0.7512], ["O", 0.4394, 0.1425, 0.8534], ["O", 0.008, 0.154, 0.8885], ["Y", 0.0213, 0.777, 0.9295], ["O", 0.9716, 0.2448, 0.7813], ["O", 0.3878, 0.1655, 0.6694], ["Ta", 0.6049, 0.8672, 0.8759], ["O", 0.6402, 0.4975, 0.7248], ["Y", 0.6682, 0.6144, 0.8655], ["Ta", 0.3924, 0.0287, 0.6964], ["O", 0.3444, 0.1961, 0.9582], ["Ta", 0.6118, 0.9462, 0.7531], ["O", 0.6345, 0.7276, 0.9043], ["Ta", 0.2994, 0.1687, 0.7519], ["Ta", 0.6429, 0.6471, 0.9405], ["O", 0.4465, 0.8208, 0.9005], ["O", 0.5458, 0.7669, 0.7693], ["Ta", 0.9635, 0.0745, 0.795], ["O", 0.2157, 0.4299, 0.8309], ["O", 0.4484, 0.2359, 0.7766], ["Ta", 0.5317, 0.3712, 0.6962], ["O", 0.1272, 0.1239, 0.7701], ["O", 0.1338, 0.326, 0.9572], ["O", 0.314, 0.6586, 0.9581], ["O", 0.3396, 0.7282, 0.808], ["O", 0.4997, 0.4718, 0.668], ["O", 0.866, 0.3284, 0.9145], ["O", 0.2617, 0.449, 0.7701], ["Y", 0.9041, 0.0725, 0.7075], ["O", 0.2104, 0.8574, 0.9584], ["Y", 0.6786, 0.4253, 0.7841], ["Ta", 0.0827, 0.3304, 0.8581], ["O", 0.7075, 0.0347, 0.9022], ["Ta", 0.9375, 0.5725, 0.8553], ["Y", 0.8041, 0.3038, 0.7049], ["O", 0.7947, 0.1429, 0.9613], ["Ta", 0.2124, 0.7809, 0.8044], ["O", 0.0034, 0.004, 0.6702], ["O", 0.8865, 0.6367, 0.8885], ["O", 0.0432, 0.3189, 0.7208], ["O", 0.1856, 0.8876, 0.6719], ["O", 0.1878, 0.3616, 0.6697], ["O", 0.0652, 0.9466, 0.8934], ["Ta", 0.1768, 0.4943, 0.6939], ["O", 0.2972, 0.6693, 0.6677], ["O", 0.8037, 0.96, 0.7726], ["O", 0.8544, 0.6499, 0.7694], ["O", 0.9705, 0.4209, 0.8571], ["Ta", 0.3382, 0.8099, 0.9355], ["O", 0.5881, 0.769, 0.6627], ["O", 0.8565, 0.4229, 0.7481], ["Ta", 0.0895, 0.4173, 0.7628], ["O", 0.2616, 0.0117, 0.7274], ["O", 0.3472, 0.2589, 0.9036], ["O", 0.3256, 0.9723, 0.8105]]}, "definitions": "The barrier for holes is the channel's valence edge less the insulator's, and that for electrons is the insulator's conduction edge less the channel's. By our own rule, the glass's valence edge passes over one filled level for every 20 anions, which in oxides usually puts it 0.2 to 0.7 eV under the highest, and with nitrogen can put it further. Its conduction edge passes over up to as many empty levels that are spread over fewer than ten atoms.", "run_times": ["r²SCAN and HSE06 on the channel's crystal (4 atoms): 11 s on 16 vCPUs (Intel Xeon).", "melt, quench and vibrations of the glass with PET-MAD, 6 runs (96 atoms): 1,650 to 1,811 s each on 4 vCPUs (AMD EPYC).", "r²SCAN relaxation of the glass in the DFT code, 6 runs (96 atoms): 253 to 549 s each on 16 vCPUs (AMD EPYC, Intel Xeon).", "levels of the glass in the DFT code, once with HSE06 and twice with dielectric-dependent PBE0, 6 runs (96 atoms): 205 to 773 s each on 16 vCPUs (AMD EPYC, Intel Xeon).", "melt and quench of the insulator on the channel with PET-MAD, 10 runs (273 atoms): 697 to 4,162 s each on 16 vCPUs (AMD EPYC, Intel Xeon).", "r²SCAN relaxation of the stack in the DFT code, 10 runs (363 atoms): 360 to 824 s each on 16 vCPUs (AMD EPYC, Intel Xeon)."]}